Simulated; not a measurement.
{"formula": "V3Cr3Sn2", "space_group": "R32", "property": "Mössbauer parameters", "of": {"nucleus": "119Sn"}, "method": {"name": "r²SCAN", "program": "dft", "known_error": "In our tests its isomer shifts missed 27 measured ones by 0.12 mm/s on average, and its splittings were typically a quarter off, and too large for tin(II)."}, "notes": ["The parameters are for atoms at rest. Velocities are for the γ ray of 23.87 keV. The splitting has the sign of eQVzz, for the excited level's tabulated quadrupole moment Q of −132 mb (Stone, IAEA, INDC(NDS)-0833, 2021).", "The hyperfine field rests on the calculated magnetic order, leaves out its orbital and dipolar parts, and isn't given as a value. At Sb in Pd₂MnSb it was 15% too large (Phys. Rev. C 13, OSTI 7362589).", "The isomer shift is against CaSnO₃ or SnO₂, from the density at the nucleus by a straight line that is fitted to the measured shifts of 27 sites. How well it ranks similar crystals hasn't been tested.", "Spin–orbit coupling is left out, which can move the gradients at and beside Sn. In our tests it moved some heavy elements' by next to nothing, and Bi's in Bi₂Se₃ by over half.", "The gradients are those of the magnetic state, whose order, uneven filling of the orbitals or slight distortion can give a site a gradient or an asymmetry that the structure's symmetry forbids.", "The remaining notes are on the crystal's structure and ground state.", "r²SCAN puts the magnetic metals Cr, Fe and Co too low in energy beside many of their compounds, so one that has been made can seem unstable, most of all where that element is among its competing phases. r²SCAN puts grey tin, the reference for Sn, about 0.1 eV per atom too far below white tin, the metal (against the real difference in Mehl et al., arXiv:2010.07168). So a metal's formation energy can be about 0.1 eV too high for each Sn atom, as our fit to measured intermetallics also finds, with a wide scatter. That changes its energy above the hull only where elemental Sn is a competing phase.", "r²SCAN can give a metal moments that are too large, or that the real one lacks, and can choose the wrong order.", "r²SCAN's large moments on V or Cr made several metals' volumes over 5% too large in our tests."], "caution": "The crystal's structure or ground state is in some doubt; see the notes after the results.", "values": {"sites": {"Sn": {"isomer_shift_mm_per_s": 1.45, "quadrupole_splitting_mm_per_s": -0.31, "Vzz_1e21_V_per_m2": 3.73, "asymmetry": 0.17, "Vzz_axis": "at 72° to its shortest bond (to Cr)", "contact_hyperfine_field_T": null}}}, "structure": {"cell": {"a": 7.178, "c": 8.773}, "sites": [["V", "9d", 0.7526, 0, 0], ["Cr", "9e", 0.2468, 0, 0.5], ["Sn", "6c", 0, 0, 0.2496]], "relaxed_in": "r²SCAN", "starting_structure": "a guess, made by putting other elements into a structure that a learned potential had relaxed, and scaling its cell"}, "ground_state": {"method": "r²SCAN", "program": "dft", "energy_above_hull_meV_per_atom": 98, "magnetic_order": "ferrimagnetic"}, "notes_on_the_results": {"notes": ["At Sn the calculation gives a contact hyperfine field of +0.1 T, counted as positive along the crystal's net spin moment.", "By Löwdin's projections, Sn's valence shell holds 1.35 s and 3.42 p electrons, of which the p orbital along the axis of Vzz holds 1.13 electrons, and the two across it 1.15 each on average. These counts move charge from anions to cations, so they compare only between sites with like neighbours, and to about 0.03 electron. In our tests an imbalance of under 0.2 electron followed the gradient poorly. In a few test crystals an s electron was worth about +3.6 mm/s of shift, and a p electron −0.4.", "The remaining notes are on the crystal's structure and ground state.", "A non-collinear magnetic order, of which none was calculated, is likely to be lower.", "In its magnetic order, a distortion strains the crystal by up to 0.8% and shifts atoms by up to 0.07 Å, which is averaged out in the structure that is given."]}, "run_times": {"this_property": ["r²SCAN single point with electric field gradients, 2 runs (8 atoms, spin-polarised): 2.5 min (1,458 k-points) and 4.9 min (3,072 k-points) on 16 vCPUs (AMD EPYC).", "r²SCAN single point (8 atoms, 700 k-points, spin-polarised): 88 s on 16 vCPUs (AMD EPYC).", "Together these used 2.4 vCPU-hours."]}}